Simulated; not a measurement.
{"formula": "SrLa2Al2O7", "space_group": "I4/mmm", "property": "point defect", "of": {"defect": "V on Al's site"}, "method": {"name": "HSE06 supercell at one k-point, with the atoms held where r²SCAN left them after a search in PBEsol, and corrected for its size", "program": "VASP 6.6.1, with our DFT code for the band gap and the permittivities, and pydefect 0.10.1 for the correction", "known_error": "Twelve levels of V to Ni in five semiconductors, none an oxide or halide, lay 0.2 eV too near the valence band on average and up to 0.75."}, "notes": ["Charges from +2 to −2 were calculated, in a supercell of 108 atoms whose images lie 11.3 Å apart. There, at one mean-value k-point, away from Γ, VASP relaxed 27 defect structures with PBEsol, and then, with r²SCAN, the best at each charge that the defect held. A relaxation stops, often at its first step in the second functional, once it is predicted to gain under 4 meV more in the first or 8 meV in the second, and that gain is counted. One that runs out of steps may have up to 50 meV left. The size correction (after Kumagai and Oba) uses a static permittivity of 20 to 26 by axis.", "Only the nearest neighbours are listed, so longer bonds may be left out.", "The remaining notes are on the crystal's structure and ground state.", "The gap in r²SCAN is typically 20 to 30% too narrow, by our tests."], "caution": "Some of these results are doubtful; see the notes after them.", "structure": {"cell": {"a": 3.751, "c": 20.582}, "sites": [["Sr", "2a", 0, 0, 0], ["La", "4e", 0, 0, 0.1801], ["Al", "4e", 0, 0, 0.4107], ["O", "2b", 0, 0, 0.5], ["O", "4e", 0, 0, 0.2992], ["O", "8g", 0, 0.5, 0.099]], "relaxed_in": "r²SCAN", "starting_structure": "a calculated one from the Materials Project"}, "values": {"host_band_gap_eV": 4.38, "stable_charges": [2, 1, 0], "transition_levels": [{"charges": "+2/+1", "above_valence_band_eV": 1.47, "below_conduction_band_eV": 2.9}, {"charges": "+1/0", "above_valence_band_eV": 2.47, "below_conduction_band_eV": 1.91}]}, "ground_state": {"method": "r²SCAN", "program": "our DFT code", "energy_above_hull_meV_per_atom": 8, "magnetic_order": "none"}, "notes_on_the_results": {"notes": ["VASP then ran HSE06 on three of the defect's structures and on the perfect cell, with the atoms held. Those are the states that were stable in r²SCAN or might become so, with any other spin that lay lowest in PBEsol but that neither of the two could hold, and the hybrid hasn't tested any other charge. The valence-band top is the perfect cell's highest level, moved by r²SCAN's step from its k-point to the true top, and the gap of 4.4 eV is HSE06's by our DFT code.", "As the Fermi level rises through the gap, the defect's charge goes from +2 to +1, then 0. (+2/+1) lies 1.47 eV above the valence-band top and 2.90 eV below the conduction-band bottom. (+1/0) lies 2.47 eV above the valence-band top and 1.91 eV below the conduction-band bottom. No negative state was found to be stable in the gap.", "Counting from the valence-band top, the study from r²SCAN's energies, in the same gap, has (+2/+1) at 2.09 eV; (+1/0) at 2.85 eV.", "At a charge of +2, it has 5 O at 1.76 to 1.86 Å, where Al had 5 O at 1.84 to 1.89 Å. At a charge of +1, with one unpaired electron and 89% of the atoms' spin on one V, it has 6 O at 1.87 to 2.18 Å, where Al had 6 O at 1.84 to 2.29 Å. At a charge of 0, with two unpaired electrons and 97% of the atoms' spin on one V, it has 6 O at 1.96 to 2.18 Å, where Al had 6 O at 1.84 to 2.29 Å.", "At a charge of +2, HSE06 leaves a force of 0.9 eV/Å, net of any in the perfect cell, on an atom, so that state might gain up to some tenths of an eV by relaxing.", "At a charge of 0 and −2 at least one starting structure didn't settle, or rearranged the whole cell, and is left out. Where V has a partly filled d or f shell, its levels are less sure, since its structures and spins come from semilocal functionals, and a hybrid too can misplace such a shell. Much of the conduction-band bottom lies on La, whose 4f levels r²SCAN misplaces, so the defect's levels are less sure than usual.", "HSE06 often makes so wide a gap too narrow, by a few tenths of an eV or, in the widest, by over 2 eV, so levels may lie further from one edge or both than is given, and one just inside the true gap may be missed."]}, "run_times": {"this_property": ["Our DFT code, r²SCAN single point (12 atoms, 72 k-points): 7 s on 4 vCPUs (Intel Xeon Platinum 8488C).", "Our DFT code, HSE06 single point with band energies (12 atoms, 49 k-points, bands at 4 k-points): 49 s on 16 vCPUs (AMD EPYC).", "Our DFT code, r²SCAN single point with band energies (12 atoms, 144 k-points, bands at 4 k-points): 8 s on 4 vCPUs (Intel Xeon).", "Our DFT code, r²SCAN DFPT Γ-point phonons, permittivity and Born charges with their ground state (12 atoms, 72 k-points, further k-points of its own for the field's response): 82 s on 4 vCPUs (Intel Xeon Platinum 8124M).", "pydefect, finite-size charge corrections, 24 runs: 2 to 4 s each on 4 vCPUs, summing to 60 s.", "Its runs, timed or not, include those on the perfect crystal, and the semilocal search for the defect's structures."]}}